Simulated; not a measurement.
{"formula": "LaAuGe", "space_group": "P6_3mc", "property": "shifts of the vibrations at Γ with pressure", "method": {"name": "harmonic modes at Γ, from force constants by perturbation theory in r²SCAN, in cells with 2% less and more volume, with the shape and atoms relaxed", "program": "The DFT code, with our own scripts for the modes and their slopes", "known_error": "In our only test on a metal, Sb, the slope was nearly twice the measured one, while in 14 insulators without moments, half of 62 measured slopes, all under 10 cm⁻¹ per GPa, were met within 0.4."}, "notes": ["A Grüneisen parameter is −d ln ν/d ln V, and a slope is that times the frequency over the bulk modulus, both at zero pressure and 0 K.", "In our tests, two codes' Grüneisen parameters differed by up to 0.15 for lines above 170 cm⁻¹, and mostly by up to 0.4 for those from 90 to 150, and none under 90 was compared. For a line near 90 cm⁻¹ that pressure softens fast, they were −5.9 and −4.4.", "In our tests on 20 non-magnetic metals in r²SCAN, 1.5 times the k-points along each axis changed the highest line's Grüneisen parameter by 3% or less in 18, and by 10 and 14% in the other two.", "The k-points can move a metal's low modes far: in our tests a denser mesh raised one by half in one metal, and made a large imaginary one real in another.", "The values leave out spin–orbit coupling."], "caution": "Some of these results are doubtful; see the notes after them.", "structure": {"cell": {"a": 4.484, "c": 8.246}, "sites": [["La", "2a", 0, 0, 0], ["Au", "2b", "1/3", "2/3", 0.2392], ["Ge", "2b", "1/3", "2/3", 0.7705]], "relaxed_in": "r²SCAN", "starting_structure": "a measured one from the Crystallography Open Database"}, "values": {"highest_mode_slope_cm-1_per_GPa": 3.2, "highest_mode_gruneisen_parameter": 1.44, "least_gruneisen_parameter_of_modes_from_50_cm-1": 1.44, "modes": [{"frequency_cm-1": 63, "symmetry": "E2", "allowed_in": "Raman", "gruneisen_parameter": 2.7, "slope_cm-1_per_GPa": 2.1, "kinetic_energy_and_motion": "Au 81%, Ge 19%"}, {"frequency_cm-1": 65, "symmetry": "B1", "allowed_in": "neither Raman nor infrared", "gruneisen_parameter": 2.6, "slope_cm-1_per_GPa": 2.1, "kinetic_energy_and_motion": "Au 97%"}, {"frequency_cm-1": 67, "symmetry": "A1", "allowed_in": "Raman and infrared", "gruneisen_parameter": 3.9, "slope_cm-1_per_GPa": 3.2, "kinetic_energy_and_motion": "Ge 51%, Au 42%"}, {"frequency_cm-1": 82, "symmetry": "E2", "allowed_in": "Raman", "gruneisen_parameter": 2.6, "slope_cm-1_per_GPa": 2.7, "kinetic_energy_and_motion": "La 99%"}, {"frequency_cm-1": 97, "symmetry": "E1", "allowed_in": "Raman and infrared", "gruneisen_parameter": 3.0, "slope_cm-1_per_GPa": 3.5, "kinetic_energy_and_motion": "La 63%, Au 35%"}, {"frequency_cm-1": 105, "symmetry": "A1", "allowed_in": "Raman and infrared", "gruneisen_parameter": 3.1, "slope_cm-1_per_GPa": 4.0, "kinetic_energy_and_motion": "La 59%, Ge 31%"}, {"frequency_cm-1": 115, "symmetry": "B1", "allowed_in": "neither Raman nor infrared", "gruneisen_parameter": 1.9, "slope_cm-1_per_GPa": 2.7, "kinetic_energy_and_motion": "Ge 98%"}, {"frequency_cm-1": 146, "symmetry": "B1", "allowed_in": "neither Raman nor infrared", "gruneisen_parameter": 2.2, "slope_cm-1_per_GPa": 3.9, "kinetic_energy_and_motion": "La 99%"}, {"frequency_cm-1": 183, "symmetry": "E1", "allowed_in": "Raman and infrared", "gruneisen_parameter": 1.7, "slope_cm-1_per_GPa": 3.8, "kinetic_energy_and_motion": "Ge 81%, Au 17%; stretches Au–Ge"}, {"frequency_cm-1": 183, "symmetry": "E2", "allowed_in": "Raman", "gruneisen_parameter": 1.44, "slope_cm-1_per_GPa": 3.2, "kinetic_energy_and_motion": "Ge 81%, Au 18%; stretches Au–Ge"}], "bulk_modulus_GPa": 82, "percent_change_of_axes_for_1_percent_of_volume": {"a": 0.18, "c": 0.64}}, "ground_state": {"method": "r²SCAN", "program": "dft", "energy_above_hull_meV_per_atom": 0, "magnetic_order": "none"}, "notes_on_the_results": {"notes": ["If it's really a metal, free electrons largely hide the infrared lines.", "A separate calculation of its harmonic spectrum, by frozen waves, found no imaginary mode at its own wavevectors."]}, "run_times": {"this_property": ["r²SCAN relaxation in a fixed cell, 7 runs (6 atoms, 726 k-points): from 9 s (1 step) to 15 s (2 steps) on 16 vCPUs (AMD EPYC), summing to 83 s.", "r²SCAN DFPT Γ-point phonons with their ground state, 3 runs (6 atoms, 726 k-points): 3.1 to 4.0 min each on 16 vCPUs (AMD EPYC), summing to 11 min.", "Together these used 3.3 vCPU-hours."]}}